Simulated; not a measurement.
{"formula": "Ba6Y2Al4O15", "space_group": "P2/c", "property": "Bader charges", "method": {"name": "r²SCAN, with Bader's analysis of the density", "program": "our DFT code", "known_error": "In our tests on over 100 crystals, our DFT code's and VASP's mean charges of an element differed by 0.01 e in the median, and by about 0.3 e at most, in perchlorates, where our DFT code's match a calculation with all the electrons."}, "notes": ["Sites are numbered by element in the order of the structure's list, and are given only where an element's atoms differ by 0.05 e or more.", "A Bader charge is not an oxidation state: in a salt it's usually smaller, and in an alloy it also counts how the atoms share the space.", "Our own script averages the atoms' charges, and gives any maximum of the density on a bond between two like atoms of a non-metal or metalloid to those atoms.", "The remaining notes are on the crystal's structure and ground state.", "The gap in r²SCAN is typically 20 to 30% too narrow, by our tests."], "structure": {"cell": {"a": 7.841, "b": 5.906, "c": 18.361, "beta": 91.6}, "sites": [["Ba", "2e", 0, 0.2281, 0.25], ["Ba", "2f", 0.5, 0.1796, 0.25], ["Ba", "4g", 0.0295, 0.2482, 0.5902], ["Ba", "4g", 0.4983, 0.2551, 0.5822], ["Y", "4g", 0.2469, 0.2491, 0.4107], ["Al", "4g", 0.2215, 0.2668, 0.7679], ["Al", "4g", 0.2471, 0.2475, 0.0562], ["O", "2e", 0, 0.7107, 0.25], ["O", "4g", 0.0567, 0.262, 0.1068], ["O", "4g", 0.2344, -0.0014, 0.0019], ["O", "4g", 0.2356, 0.4832, 0.9953], ["O", "4g", 0.2452, 0.0454, 0.833], ["O", "4g", 0.2711, 0.4764, 0.312], ["O", "4g", 0.3098, 0.1811, 0.6872], ["O", "4g", 0.4602, 0.2531, 0.092]], "relaxed_in": "r²SCAN", "starting_structure": "a calculated one from the Materials Project"}, "values": {"mean_charges_e": {"Ba": 1.56, "Y": 2.22, "Al": 2.54, "O": -1.6}, "charges_of_unlike_sites_e": {"O1": -1.68, "O2": -1.6, "O3": -1.58, "O4": -1.58, "O5": -1.59, "O6": -1.59, "O7": -1.6, "O8": -1.59}, "mean_basin_volumes_Å3": {"Ba": 23.5, "Y": 12.2, "Al": 3.6, "O": 16.4}}, "ground_state": {"method": "r²SCAN", "program": "our DFT code", "energy_above_hull_meV_per_atom": 0, "magnetic_order": "none"}, "run_times": {"this_property": ["Our DFT code, r²SCAN single point with Bader charges (54 atoms, 48 k-points): 36 s on 16 vCPUs (AMD EPYC)."]}}